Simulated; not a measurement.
{"film": "amorphous InGaZnO₄", "defect": "an oxygen vacancy", "series": "Oxygen vacancies in amorphous InGaZnO₄, from site to site", "method": "Plane-wave PAW DFT in our DFT code, at the one k-point (¼, ¼, ¼) and at the film's own fixed lattice. r²SCAN found the structures, with the middle of a smooth cutoff at 330 eV in the searches and then at 540 eV. HSE06, DD-PBE0 and HISS are single points at those structures, at 510 eV. DD-PBE0 has 1/ε∞ = 0.276 of exact exchange, by the film's calculated ε∞, and HISS is a double range-separated hybrid. An even number of electrons was relaxed without spin, and then tested for a lower magnetic state in r²SCAN, but in the hybrids only at saddles with a narrow gap. \"HSE06, relaxed\" is no single point, but has each structure converged again in HSE06. At each charge DFT relaxed starting structures about the site, and for a full shell that stayed there a learned potential proposed more. The lowest form at the site was taken, which needn't be the lowest in the cell. Where hops were searched, it then settled, step by step, into any lower minimum that it reaches with its electrons kept, either over less than 0.2 eV or, if that minimum is no hop away, by a way no higher than its lowest hop. Values are for the settled form unless they say otherwise. A vacancy lies at that O site of the perfect film which is left over when all O are matched to those by the least movement, so it can move while trapped electrons stay on some of the same metals. An ionised one often settles at another site, and its main level then includes that move. Annealing, which wasn't done, would let an ionised one find lower sites and the glass close up further about it, and so raise its levels. A formation energy has the Fermi level at the conduction edge, counts O from ½O₂ and H from ½H₂ at rest, and has Kumagai and Oba's correction for a charge's images. A level (q/q′) is the Fermi level at which those charges tie. Levels are counted from the same method's conduction edge in the perfect cell, with its atoms at rest, so a negative one is in the gap and a positive one in the band. That edge is at Γ, from a 2×2×2 mesh. Electrons that spread over more than a quarter of the atoms are the band's, and give no value. Atoms' shares and charges, lengths and harmonic wavenumbers are r²SCAN's. A free energy adds the ideal gas and three modes for each atom that comes or goes, and no other change in the film's vibrations or edges. To see whether the glass itself had relaxed, each full shell's form was undone, with any missing O put back in the best of up to 25 holes. A form one hop away wasn't, and may include such a gain. It's the end of one of the lowest few hops, and others may end lower. In, Ga and Zn count as bonded to O within 2.65, 2.35 and 2.5 Å, and to H within 2.45, 2.2 and 2.25. A bond to O is broken or made if it passes that by 0.15 Å on both sides. Coordinates are in Å from the O, the vacant site, the H or the middle of two H.", "film's_making": "The film is modelled by 8 cubic, periodic and stoichiometric cells of 168 atoms, with no surface and no hydrogen of their own. A learned potential cooled each from a melt, at 10 K/ps from 1,900 to 700 K, at no pressure. r²SCAN relaxed the cells to zero pressure, though a cube keeps a shear stress of about 1 GPa, and aged them: it put a vacancy (neutral, and +2) or a proton at each O, or a hydride beside each metal atom, relaxed, undid that and relaxed again, and kept any form that was over 0.04 eV lower with no O–O or metal–metal bond. A wider search can still find lower ones. A sputtered or ALD film isn't made so, and its structure may differ.", "known_errors": "At 34 sites r²SCAN's search was repeated with twice the effort and another seed. Of their 60 forms, 49 kept their energy within 0.05 eV. Seven came out lower, by up to 0.4 eV (about 30% of r²SCAN's gap), and four higher, by up to 0.75. Forms in five compositions were relaxed again in cells eight times as large, in r²SCAN at the lower cutoff and with no new search. Some bare vacancies then gave their electrons to the band, and fell by 0.4 to 1.5 eV (30% of r²SCAN's gap or more), so the small cell can hold forms that a film wouldn't. They were all three neutral ones whose filled level lay within 0.3 eV of the conduction edge, three of 13 from there to 0.7, and seven of nine at +1 within 0.6, but none of 13 deeper forms. With electrons kept at the defect, 39 levels moved by 0.05 eV (root mean square; 4% of that gap), and 81 formation energies by 0.06, but 20 others, in which more than five atoms move over 0.5 Å, by 0.18 (15%). At the same structures, 16 r²SCAN levels differed in VASP by 0.04 eV, and 40 formation energies by 0.07 (root mean squares; 3 and 5% of the gap). From each method's conduction edge, 29 levels lay on average 0.57 eV higher in r²SCAN than in the RPA with G₀W₀'s edge, and 0.40 higher in HSE06 (19 and 14% of G₀W₀'s gap). DD-PBE0's and HISS's differed from the RPA's by 2 and 5% of it (root mean squares), though their gaps are 17% wider. Where the ionised vacancy barely stays at its site, how far it settles depends on the search. ", "lab_check": "We found no measured thermodynamic level or formation energy of this defect in an amorphous film, so those and their trends with composition are unchecked. In crystalline ZnO, each method makes the vacancy deep, with no stable +1 charge, as is observed. Its filled level's depth there was 32% (1.0 eV) less than its absorption peak's energy in HSE06, which misses our bar of 0.8 eV, and 9 to 11% less in DD-PBE0 and HISS. With no bar set, 53 neutral vacancies' filled levels in amorphous InGaZnO₄ were compared with the mean optical depths of states in two sorts of transistor, which were put down to vacancies only by comparison with DFT. On average HSE06's were 17 and 31% too shallow, DD-PBE0's 36 and 13% too deep, and HISS's within 15%. HSE06's gap of amorphous InGaZnO₄ is 21% under measured ones, and DD-PBE0's and HISS's are 8 to 9% over.", "cell": {"atoms": "In24 Ga24 Zn24 O96", "side_Å": 12.85, "film's_density_g/cm³": 5.84}, "site": "cell 7, site 124 (InGaZn2), an O that was chosen at random, apart from its cell's others", "that_O_in_the_perfect_film": {"its_metals_(and_how_many_O_each_has)": "Ga at 1.87 Å (4 O), Zn at 1.96 Å (4 O), In at 2.22 Å (6 O), Zn at 2.38 Å (6 O)", "Bader_charge_e": -1.3, "electron's_potential_energy_over_the_mean_at_O_eV": 0.14, "atoms_within_3.5_Å_xyz": "O 0.00 0.00 0.00; Ga 1.21 1.10 -0.89; Zn -1.15 0.97 1.25; In -1.16 -1.23 -1.43; Zn 1.82 -0.45 1.46; O 1.49 -2.27 0.64; O 2.74 0.64 -0.01; O -2.07 1.98 -0.23; O -2.95 -0.74 -0.30; O 0.98 1.02 -2.72; O 0.80 2.94 -0.64; O 0.57 -1.85 -2.55; O -1.89 0.47 -2.57; O -1.15 -3.05 -0.25; O 1.81 1.44 2.33; O -2.07 -0.25 2.54; Zn 2.13 -2.33 -1.24"}, "cell's_gap_eV": {"r²SCAN": 1.25, "HSE06": 2.35, "DD-PBE0": 3.3, "HISS": 3.25, "HSE06, relaxed": 2.42}, "calculated_static_permittivity_in_the_correction": 13.1, "charges": [{"charge": "+2", "starting_structures": "30, of which 5 went to another place or bonding", "has_settled_at_another_O_site": {"its_metals_(and_how_many_O_each_has)": "Ga at 1.88 Å (5 O), Zn at 1.93 Å (5 O), In at 2.13 Å (6 O)", "Bader_charge_e": -1.3, "electron's_potential_energy_over_the_mean_at_O_eV": 0.88}, "from_the_chosen_site_Å": 4.97, "film's_change": {"furthest_move": "O by 2.70 Å", "move_over_0.5_Å": "7 O, 2 Zn and 1 In", "bonds_broken": "5 In–O, 1 Ga–O and 5 Zn–O", "bonds_made": "4 In–O, 1 Ga–O and 4 Zn–O"}, "atoms_within_3.5_Å_xyz": "O 1.27 -1.36 -0.61; Zn 0.43 -0.95 1.75; O -1.11 0.17 1.87; Ga 0.13 -0.95 -2.08; O -0.35 0.80 -2.14; In 0.41 2.29 -0.88; O 0.67 2.54 1.13; O 2.54 1.30 -0.51; Ga 2.95 -0.47 -0.84; O -3.09 -0.26 -0.21; O -1.34 -2.06 -1.96; O -0.07 -2.92 1.37; O -1.76 2.76 -0.50; Zn 2.30 1.65 1.72; Ga -2.89 -0.13 1.61; O 1.34 0.30 3.04; In -1.33 2.56 1.72; Ga 1.15 -3.21 -0.05", "formation_energy_eV": {"r²SCAN": 1.96, "HSE06": 2.27, "DD-PBE0": 3.14, "HISS": 3.45, "HSE06, relaxed": 2.34}, "of_which_the_images'_correction_in_r²SCAN_eV": 0.41, "formation_energy_at_the_chosen_site,_before_it_settles_eV": {"r²SCAN": 3.1, "HSE06": 3.22, "DD-PBE0": 4.06, "HISS": 4.24, "HSE06, relaxed": 3.22}}, {"charge": "+1", "starting_structures": "3, of which 2 gave electrons to the conduction band", "trapped_electrons": {"of_the_highest_filled_level": "Ga with 3 O has 23% (and gains 0.42 e), Zn with 4 O has 9% (and gains 0.10 e)", "closest_of_those_metals": "Ga–Zn at 3.28 Å, against 3.20 in the perfect film"}, "film's_change": {"furthest_move": "O by 0.74 Å", "move_over_0.5_Å": "1 O", "bonds_broken": "1 Zn–O", "bonds_made": "1 Zn–O"}, "trapped_electrons'_Kohn–Sham_level_eV": {"r²SCAN": -0.25, "HSE06": -0.67, "DD-PBE0": -1.48, "HISS": -1.11, "HSE06, relaxed": -0.83}, "formation_energy_eV": {"r²SCAN": 4.18, "HSE06": 4.14, "DD-PBE0": 4.6, "HISS": 4.86, "HSE06, relaxed": 4.19}, "of_which_the_images'_correction_in_r²SCAN_eV": 0.11}, {"charge": "0", "starting_structures": "35, of which 7 gave electrons to the conduction band", "trapped_electrons": {"of_the_highest_filled_level": "Ga with 3 O has 18% (and gains 0.69 e), Zn with 3 O has 15% (and gains 0.35 e), In with 5 O has 6% (and gains 0.16 e)", "closest_of_those_metals": "Ga–Zn at 2.66 Å, against 3.20 in the perfect film"}, "film's_change": {"furthest_move": "O by 0.41 Å"}, "atoms_within_3.5_Å_xyz": "Ga 0.87 0.96 -0.79; Zn -1.01 0.90 1.09; In -1.23 -1.28 -1.52; O 2.50 0.36 -0.19; Zn 2.02 -0.47 1.54; O 1.43 -2.21 0.65; O -2.08 1.96 -0.25; O 0.89 1.02 -2.67; O -2.95 -0.75 -0.33; O 0.80 2.92 -0.63; O -2.02 -0.24 2.44; O 0.54 -1.84 -2.57; O -1.93 0.47 -2.60; O -1.17 -3.05 -0.27; Zn 2.10 -2.23 -1.23; O 1.98 1.39 2.34; O -0.69 2.46 2.28", "trapped_electrons'_Kohn–Sham_level_eV": {"r²SCAN": -0.61, "HSE06": -1.19, "DD-PBE0": -2.03, "HISS": -1.68, "HSE06, relaxed": -1.18}, "formation_energy_eV": {"r²SCAN": 4.13, "HSE06": 3.92, "DD-PBE0": 3.99, "HISS": 4.38, "HSE06, relaxed": 3.92}}], "level_(+2/0)_from_the_conduction_edge_eV": {"r²SCAN": 1.09, "HSE06": 0.82, "DD-PBE0": 0.42, "HISS": 0.46, "HSE06, relaxed": 0.79}, "stable_charge_at_the_conduction_edge,_before_any_hop": {"r²SCAN": "+2", "HSE06": "+2", "DD-PBE0": "+2", "HISS": "+2", "HSE06, relaxed": "+2"}, "those_methods_agree_on_it": true, "levels_with_every_charge_at_the_chosen_site_eV": {"(+2/0)": {"r²SCAN": 0.52, "HSE06": 0.35, "DD-PBE0": -0.04, "HISS": 0.07, "HSE06, relaxed": 0.35}, "(+2/+1)": {"r²SCAN": 1.08, "HSE06": 0.93, "DD-PBE0": 0.54, "HISS": 0.62, "HSE06, relaxed": 0.98}, "(+1/0)": {"r²SCAN": -0.05, "HSE06": -0.22, "DD-PBE0": -0.62, "HISS": -0.48, "HSE06, relaxed": -0.27}}, "correlation_energy_U_there,_the_second_electron's_level_less_the_first's_eV": {"r²SCAN": -1.12, "HSE06": -1.15, "DD-PBE0": -1.16, "HISS": -1.1, "HSE06, relaxed": -1.25}, "notes": ["At charge +1, in r²SCAN, the highest filled level lies over the conduction edge or within 0.6 eV of it, so in a larger cell the band may take its electrons."], "note_on_the_runs": "A run of rough relaxations has up to four, with the time of all and the steps of the longest.", "run_times": ["rough r²SCAN relaxations of a search, in our DFT code, 30 runs (167 to 168 atoms): 43 to 430 s each on 8 vCPUs (AMD EPYC).", "relaxations with a learned potential, and not DFT, 2 runs (167 atoms): 7 s each on one shared H100.", "r²SCAN relaxation and single point, in our DFT code, 5 runs (167 to 168 atoms): 188 to 346 s each on 8 vCPUs (AMD EPYC).", "single points in HSE06, DD-PBE0, HISS, with the search for lower states, in our DFT code, 5 runs (167 to 168 atoms): 38 to 92 s each on one H200.", "HSE06 relaxation and single point, in our DFT code, 5 runs (167 to 168 atoms): 23 to 42 s each on one H200.", "the molecule O₂ in each method, in our DFT code (2 atoms): 231 s on 8 vCPUs (AMD EPYC).", "r²SCAN force constants by finite differences, in our DFT code (168 atoms): 221 s on 8 vCPUs (AMD EPYC).", "r²SCAN relaxation and single point, in our DFT code (168 atoms): 13 s on one H200.", "single points in r²SCAN, HSE06, DD-PBE0, HISS, with the search for lower states, in our DFT code (168 atoms): 134 s on one H200.", "single points in HSE06, with the search for lower states, in our DFT code (168 atoms): 43 s on one H200."]}